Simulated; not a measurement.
{"formula": "LiFe2Cl6", "space_group": "C2", "property": "magnetic ordering temperature, exchange couplings and magnons", "method": {"name": "r²SCAN+U+rVV10 (U = 2.5 eV on Fe) fit to collinear orders' energies, with a classical Monte Carlo", "program": "The DFT code and UppASD 6.0.2", "known_error": "On oxides and fluorides with a U it was mostly too low, and came within a quarter of the measured ordering temperature for 7 of 9 in our first test but only 1 of 11 in a second, where it gave 0.1 to 2 times the measured one, and it was far too high for a ferromagnetic iodide."}, "notes": ["These values belong to the calculated collinear order, which may well not be the real one, and another order would have others.", "The couplings are from the energies of collinear orders, with the relaxed crystal held. 24 runs were made, in cells of up to 36 atoms. The k-meshes have 12 to 24 points.", "The model leaves out anisotropy, which can hold a collinear order against a small gain.", "The Curie–Weiss temperature is much rougher than an ordering temperature, and can have the wrong sign where couplings compete.", "A coupling's neighbours are the number of such pairs that an atom of its first site has, on average.", "With a U the couplings and magnons may still be too strong. Classical spins order too low, which can hide that in the temperature.", "An element's sites are numbered as they come in the structure.", "The remaining notes are on the crystal's structure and ground state.", "In our tests on five chlorides and bromides, the gap in r²SCAN with a U was up to 1.5 eV too narrow.", "r²SCAN+U+rVV10 can choose the wrong magnetic order, or give one to a crystal that really has none.", "With a U, an order of the d orbitals can distort a crystal far more than it really does."], "caution": "Some of these results are doubtful; see the notes after them.", "structure": {"cell": {"a": 12.239, "b": 11.048, "c": 6.395, "beta": 100.33}, "sites": [["Li", "2a", 0, 0, 0], ["Li", "2b", 0, 0.2004, 0.5], ["Fe", "4c", 0.1934, 0.5137, 0.5541], ["Fe", "4c", 0.2063, 0.7016, 0.0466], ["Cl", "4c", 0.1076, 0.1795, 0.8616], ["Cl", "4c", 0.1183, 0.8541, 0.8618], ["Cl", "4c", 0.1238, 0.0177, 0.3776], ["Cl", "4c", 0.1286, 0.353, 0.3743], ["Cl", "4c", 0.1286, 0.6773, 0.3662], ["Cl", "4c", 0.1311, 0.5202, 0.8625]], "relaxed_in": "r²SCAN+U+rVV10 (U = 2.5 eV on Fe)", "starting_structure": "a calculated one from the Alexandria database"}, "values": {"neel_temperature_K": null, "mean_field_temperature_K": null, "curie_weiss_temperature_K": -84, "model_keeps_the_order": false, "magnon_bandwidth_meV": null, "mean_spins_with_what_they_induce_μB": {"Fe1": 5.0, "Fe2": 4.0}, "chief_couplings": [{"pair": "Fe1–Fe2", "distance_Å": 3.75, "neighbours": 1, "spins": "opposed", "J_meV": -5.5}, {"pair": "Fe1–Fe2", "distance_Å": 3.88, "neighbours": 1, "spins": "opposed", "J_meV": -13.4}, {"pair": "Fe1–Fe2", "distance_Å": 6.02, "neighbours": 1, "spins": "parallel", "J_meV": -0.23}, {"pair": "Fe1–Fe2", "distance_Å": 7.14, "neighbours": 1, "spins": "opposed", "J_meV": -0.5}, {"pair": "Fe1–Fe2", "distance_Å": 7.36, "neighbours": 1, "spins": "opposed", "J_meV": -0.6}, {"pair": "Fe1–Fe2", "distance_Å": 7.62, "neighbours": 1, "spins": "parallel", "J_meV": -0.8}, {"pair": "Fe1–Fe1", "distance_Å": 4.66, "neighbours": 1, "spins": "opposed", "J_meV": -1.5}, {"pair": "Fe2–Fe2", "distance_Å": 4.98, "neighbours": 1, "spins": "opposed", "J_meV": -0.7}]}, "ground_state": {"method": "r²SCAN+U+rVV10", "program": "dft", "energy_above_hull_meV_per_atom": 74, "magnetic_order": "antiferromagnetic", "kind_of_order_is_decided_in_this_method": false}, "notes_on_the_results": {"notes": ["They are fitted to E = −Σ J e·e over pairs of unit vectors, so a positive J favours parallel spins. There are 16 couplings, out to 7.6 Å, which take in those of longer bonds. Of the couplings, 8 are too small to tell from none, and taken as none. The fit misses the energies by 0.20 meV per spin, where those energies span 21 meV per spin.", "All of one atom's couplings add up to: Fe1 +20.5, Fe2 +19.6 meV. In such a sum each counts as positive where it favours this order. In the model, parallel spins lie 21 meV per spin above this order, with the structure held.", "Cooled in UppASD, the model ends in a spiral or canted state, 0.45 meV per spin below this order. That gain is 4.3% of the cooled state's energy. In that state the Fe1–Fe2 pairs at 7.36 Å that are opposed in this order have a mean cosine of −0.51, and the Fe1–Fe2 pairs at 7.62 Å that are parallel in this order have a mean cosine of −0.86.", "In a classical Monte Carlo (UppASD) the cooled state orders at 25 K, against 81 K in mean field. Since that state isn't the collinear order that was calculated, neither of its temperatures is given as a value.", "With the same couplings, quantum spins that all had one S would have mean-field and Curie–Weiss temperatures (S + 1)/S times as large as these classical ones. But the model's moments differ in size, and if the real spins do too, no such factor holds.", "The remaining notes are on the crystal's structure and ground state.", "The crystal's relaxation moved far from the starting structure.", "The crystal's relaxation began in space group C2/c with 18 atoms in the primitive cell, and didn't keep that symmetry.", "The magnetic order is undecided, since the lowest states are too close to rank with confidence.", "The gap depends on the order: in r²SCAN+U+rVV10 and on the same k-points, another state, with a net moment of 1.0 μB per formula unit, has a gap that is 0.05 eV narrower."]}, "run_times": {"this_property": ["r²SCAN+U+rVV10 single point, 24 runs (spin-polarised): from 10 s (18 atoms, 24 k-points) to 62 s (36 atoms, 12 k-points) on 16 vCPUs, summing to 14 min.", "UppASD, classical Heisenberg Monte Carlo temperature scan with the model's ground state (4 spins and 14 couplings per cell, supercells of some thousands of spins): 23 s on 16 vCPUs (AMD EPYC).", "Together these used 3.7 vCPU-hours."]}}